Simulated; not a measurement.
{"material": "Ni(111) on N-ended Ta₂N(−12−11) (ε-Fe₂N structure)", "family": "metal films on ceramics with which they would react", "design": {"metal": "Ni(111)", "substrate": "Ta2N(-12-11):N"}, "interface": "Ni(111) on N-ended Ta₂N(−12−11) (ε-Fe₂N structure)", "metal_structure": "fcc", "model": "A clean film on a clean face, at 0 K. It is strained to a common cell with at least six of its atoms to a layer, and never to a smaller one or a multiple of that, even where the two lattices match, so it usually meets the face at many different sites. The work of adhesion is the work to part them, or twice the metal's surface energy if that is less. The contact angle follows from it by the Young–Dupré equation.", "method": "r²SCAN+rVV10 with PAW at 450 eV, in the DFT code. The learned potential PET-MAD searched for the face's reconstruction and the film's placing, and DFT relaxed the lowest that it found, with the ceramic's lower half held and the film's outer layers rigid. There is no dipole correction. Each material's crystal and surface energy, and an insulator's band edges, were calculated once beforehand, and aren't among this design's timed runs.", "check_against_measurements": {"summary": "This method failed its check. On 45 pairs that would react, changes in the work of adhesion were 1.3 J/m² from those of liquid drops, mostly read at second hand, where 0.45 was allowed and predicting none gives 0.94. Under half of the large changes had the right sign. The drops' works were divided by 0.78, for temperature. A real drop lies on the products of its reaction, while this film lies on the unreacted crystal. The angle was not scored, and the height and any barrier are unchecked.", "properties": {}}, "warnings": ["This face's ending names its highest atoms, or an ionic crystal's highest cation, which needn't make up its whole outer plane.", "The pair was screened for reactions by a potential with no spin, which can miss this metal's."], "work_of_adhesion_J_per_m2": 3.9, "work_to_part_J_per_m2": 3.9, "work_to_part_before_sides_relax_J_per_m2": 4.64, "work_to_part_by_PET_MAD_J_per_m2": 3.83, "given_back_as_sides_relax_J_per_m2": {"film": 0.23, "ceramic": 0.5}, "contact_angle_degrees": 55, "metal_surface_energy_J_per_m2": 2.47, "ceramic_surface_energy_mean_of_both_faces_J_per_m2": 2.78, "first_layer_above_highest_ceramic_atom_angstrom": 1.22, "first_layer_to_nearest_ceramic_atom": {"Ni–Ta": {"least_angstrom": 2.34, "mean_angstrom": 2.58, "film_atoms": 19, "film_atoms_near_the_least": 14, "near_means_within_angstrom": 0.35}, "Ni–N": {"least_angstrom": 1.86, "mean_angstrom": 2.64, "film_atoms": 19, "film_atoms_near_the_least": 8, "near_means_within_angstrom": 0.35}}, "in_the_top_angstrom_of_a_cell_of_the_bare_face": "3 N and 2 Ta", "area_angstrom2": 102.1, "film_principal_strains": [0.0681, -0.0329], "angle_as_laid_between_film_shortest_in_plane_bond_and_face_shortest_repeat_degrees": 8.2, "k_mesh": [3, 2, 1], "crystals": ["Ta₂N is indexed in P-31m, with a = 5.279 Å, c = 4.921 Å, as DFT relaxed it. It started from the Materials Project's entry mp-1079438, which PET-MAD relaxed first."], "structure_relaxed_by_PET_MAD": {"cell_angstrom": [[-5.792, 7.075, 0.0], [-8.641, -7.075, 0.0], [0.0, 0.0, 26.437]], "elements": ["Ta", "Ta", "Ta", "Ta", "Ta", "Ta", "N", "N", "N", "N", "Ta", "Ta", "Ta", "Ta", "Ta", "Ta", "N", "N", "Ta", "Ta", "Ta", "Ta", "Ta", "Ta", "N", "N", "N", "N", "Ta", "Ta", "Ta", "Ta", "Ta", "Ta", "N", "N", "Ta", "Ta", "Ta", "Ta", "Ta", "Ta", "N", "N", "N", "N", "Ta", "Ta", "Ta", "Ta", "Ta", "Ta", "N", "N", "Ta", "Ta", "Ta", "Ta", "Ta", "Ta", "N", "N", "N", "N", "Ta", "Ta", "Ta", "Ta", "Ta", "Ta", "N", "N", "Ni", "Ni", "Ni", "Ni", "Ni", "Ni", "Ni", "Ni", "Ni", "Ni", "Ni", "Ni", "Ni", "Ni", "Ni", "Ni", "Ni", "Ni", "Ni", "Ni", "Ni", "Ni", "Ni", "Ni", "Ni", "Ni", "Ni", "Ni", "Ni", "Ni", "Ni", "Ni", "Ni", "Ni", "Ni", "Ni", "Ni", "Ni", "Ni", "Ni", "Ni", "Ni", "Ni", "Ni", "Ni", "Ni", "Ni", "Ni", "Ni", "Ni", "Ni", "Ni", "Ni", "Ni", "Ni", "Ni", "Ni", "Ni", "Ni", "Ni", "Ni", "Ni", "Ni", "Ni", "Ni", "Ni", "Ni", "Ni", "Ni", "Ni", "Ni", "Ni", "Ni", "Ni", "Ni", "Ni"], "positions_angstrom": [[-5.259, 1.602, 5.676], [-12.475, 1.602, 5.676], [-8.592, -3.21, 5.649], [-7.167, 3.865, 5.649], [-10.634, -0.716, 5.649], [-3.417, -0.716, 5.649], [-8.851, -5.278, 5.5], [-7.426, 1.796, 5.5], [-12.713, -0.562, 5.501], [-5.496, -0.562, 5.501], [-4.311, 4.387, 5.88], [-5.735, -2.687, 5.88], [-2.342, 1.981, 5.88], [-9.558, 1.981, 5.88], [-7.58, -0.298, 5.95], [-6.156, 6.776, 5.95], [-9.099, -1.542, 6.813], [-7.674, 5.533, 6.813], [-10.605, -2.775, 7.81], [-9.181, 4.3, 7.81], [-8.698, -5.167, 7.843], [-7.274, 1.908, 7.843], [-12.574, -0.433, 7.844], [-5.357, -0.433, 7.844], [-4.104, 4.486, 7.971], [-5.528, -2.589, 7.971], [-2.204, 2.166, 7.97], [-9.42, 2.166, 7.97], [-2.381, 0.018, 8.198], [-9.597, 0.018, 8.198], [-6.243, 4.736, 8.197], [-7.668, -2.338, 8.197], [-4.323, 2.368, 8.208], [-11.54, 2.368, 8.208], [-5.792, 1.166, 9.18], [-7.217, -5.908, 9.18], [-7.292, -0.064, 10.161], [-0.067, -0.055, 10.167], [-3.902, 4.666, 10.195], [-5.322, -2.401, 10.18], [-1.993, 2.345, 10.19], [-9.198, 2.33, 10.171], [-2.187, 0.2, 10.38], [-9.405, 0.193, 10.393], [-6.037, 4.897, 10.397], [-7.465, -2.187, 10.373], [-6.281, 2.772, 10.466], [-7.705, -4.305, 10.481], [-4.318, 0.361, 10.46], [-11.53, 0.386, 10.494], [-9.606, -1.948, 10.635], [-8.177, 5.125, 10.6], [-11.123, -3.164, 11.626], [-3.891, -3.179, 11.583], [-3.995, 2.684, 12.609], [-5.356, -4.387, 12.588], [-2.048, 0.369, 12.578], [-9.235, 0.367, 12.588], [-5.863, 5.003, 12.61], [-7.258, -2.081, 12.557], [-6.099, 2.845, 12.539], [-7.482, -4.18, 12.621], [-4.162, 0.58, 12.517], [-11.371, 0.587, 12.676], [-11.586, -1.493, 12.904], [-4.278, -1.507, 12.888], [-9.59, -3.984, 12.87], [-8.137, 3.119, 12.844], [-6.215, 0.749, 12.92], [-13.472, 0.819, 12.808], [-7.754, -0.507, 13.728], [-0.482, -0.352, 13.711], [-5.027, 1.651, 15.059], [-3.089, 0.098, 14.991], [-6.9, 5.574, 15.027], [-4.775, 4.089, 14.851], [-7.346, 0.692, 15.146], [-5.276, -0.847, 15.071], [-3.202, -2.447, 14.928], [-7.029, 3.137, 15.095], [-9.38, -0.668, 14.956], [-7.372, -1.974, 15.104], [-5.368, -3.295, 14.812], [-9.324, 2.143, 14.83], [-11.372, -1.851, 15.201], [-9.424, -3.171, 15.107], [-7.419, -4.524, 14.829], [-11.336, 0.82, 14.72], [-2.81, 2.658, 14.838], [-9.507, -5.865, 14.85], [-13.337, -0.501, 14.953], [-5.549, 2.988, 16.994], [-3.548, 1.464, 16.964], [-1.567, -0.016, 16.957], [-5.374, 5.517, 16.984], [-7.726, 1.924, 17.032], [-5.724, 0.415, 17.038], [-3.733, -1.118, 16.985], [-7.557, 4.486, 17.007], [-9.812, 0.765, 16.894], [-7.848, -0.712, 17.049], [-5.855, -2.234, 16.995], [-9.687, 3.376, 16.932], [-11.917, -0.342, 16.948], [-9.929, -1.854, 17.057], [-7.939, -3.392, 16.978], [-5.964, -4.846, 16.823], [-12.046, -3.101, 17.002], [-10.049, -4.554, 16.945], [-8.064, -5.973, 16.882], [-6.061, 4.306, 18.936], [-4.082, 2.816, 18.936], [-2.103, 1.327, 18.936], [-0.124, -0.163, 18.936], [-8.185, 3.189, 18.936], [-6.206, 1.699, 18.936], [-4.227, 0.21, 18.936], [-2.248, -1.28, 18.936], [-10.309, 2.072, 18.936], [-8.33, 0.582, 18.936], [-6.351, -0.907, 18.936], [-4.372, -2.397, 18.936], [-12.433, 0.954, 18.936], [-10.454, -0.535, 18.936], [-8.475, -2.024, 18.936], [-6.496, -3.514, 18.936], [-12.578, -1.652, 18.936], [-10.599, -3.141, 18.936], [-8.62, -4.631, 18.936], [-4.838, 1.575, 20.937], [-2.86, 0.086, 20.937], [-6.673, 5.671, 20.937], [-4.694, 4.182, 20.937], [-6.963, 0.458, 20.937], [-4.984, -1.031, 20.937], [-3.004, -2.521, 20.937], [-6.818, 3.064, 20.937], [-9.087, -0.659, 20.937], [-7.108, -2.148, 20.937], [-5.128, -3.638, 20.937], [-8.942, 1.947, 20.937], [-11.211, -1.776, 20.937], [-9.232, -3.266, 20.937], [-7.252, -4.755, 20.937], [-11.066, 0.83, 20.937], [-2.714, 2.692, 20.937], [-9.376, -5.872, 20.937], [-13.19, -0.287, 20.937]]}, "structure_relaxed_by_DFT": {"cell_angstrom": [[-5.792, 7.075, 0.0], [-8.641, -7.075, 0.0], [0.0, 0.0, 26.437]], "elements": ["Ta", "Ta", "Ta", "Ta", "Ta", "Ta", "N", "N", "N", "N", "Ta", "Ta", "Ta", "Ta", "Ta", "Ta", "N", "N", "Ta", "Ta", "Ta", "Ta", "Ta", "Ta", "N", "N", "N", "N", "Ta", "Ta", "Ta", "Ta", "Ta", "Ta", "N", "N", "Ta", "Ta", "Ta", "Ta", "Ta", "Ta", "N", "N", "N", "N", "Ta", "Ta", "Ta", "Ta", "Ta", "Ta", "N", "N", "Ta", "Ta", "Ta", "Ta", "Ta", "Ta", "N", "N", "N", "N", "Ta", "Ta", "Ta", "Ta", "Ta", "Ta", "N", "N", "Ni", "Ni", "Ni", "Ni", "Ni", "Ni", "Ni", "Ni", "Ni", "Ni", "Ni", "Ni", "Ni", "Ni", "Ni", "Ni", "Ni", "Ni", "Ni", "Ni", "Ni", "Ni", "Ni", "Ni", "Ni", "Ni", "Ni", "Ni", "Ni", "Ni", "Ni", "Ni", "Ni", "Ni", "Ni", "Ni", "Ni", "Ni", "Ni", "Ni", "Ni", "Ni", "Ni", "Ni", "Ni", "Ni", "Ni", "Ni", "Ni", "Ni", "Ni", "Ni", "Ni", "Ni", "Ni", "Ni", "Ni", "Ni", "Ni", "Ni", "Ni", "Ni", "Ni", "Ni", "Ni", "Ni", "Ni", "Ni", "Ni", "Ni", "Ni", "Ni", "Ni", "Ni", "Ni", "Ni"], "positions_angstrom": [[-5.259, 1.602, 5.676], [-12.475, 1.602, 5.676], [-8.592, -3.21, 5.649], [-7.167, 3.865, 5.649], [-10.634, -0.716, 5.649], [-3.417, -0.716, 5.649], [-8.851, -5.278, 5.5], [-7.426, 1.796, 5.5], [-12.713, -0.562, 5.501], [-5.496, -0.562, 5.501], [-4.311, 4.387, 5.88], [-5.735, -2.687, 5.88], [-2.342, 1.981, 5.88], [-9.558, 1.981, 5.88], [-7.58, -0.298, 5.95], [-6.156, 6.776, 5.95], [-9.099, -1.542, 6.813], [-7.674, 5.533, 6.813], [-10.605, -2.775, 7.81], [-9.181, 4.3, 7.81], [-8.698, -5.167, 7.843], [-7.274, 1.908, 7.843], [-12.574, -0.433, 7.844], [-5.357, -0.433, 7.844], [-4.104, 4.486, 7.971], [-5.528, -2.589, 7.971], [-2.204, 2.166, 7.97], [-9.42, 2.166, 7.97], [-2.381, 0.018, 8.198], [-9.597, 0.018, 8.198], [-6.243, 4.736, 8.197], [-7.668, -2.338, 8.197], [-4.323, 2.368, 8.208], [-11.54, 2.368, 8.208], [-5.792, 1.166, 9.18], [-7.217, -5.908, 9.18], [-7.271, -0.055, 10.169], [-0.055, -0.049, 10.164], [-3.9, 4.674, 10.17], [-5.311, -2.401, 10.16], [-1.983, 2.336, 10.165], [-9.181, 2.33, 10.156], [-2.17, 0.184, 10.358], [-9.383, 0.179, 10.375], [-6.045, 4.912, 10.372], [-7.467, -2.17, 10.358], [-6.269, 2.769, 10.469], [-7.68, -4.302, 10.471], [-4.311, 0.371, 10.463], [-11.516, 0.395, 10.478], [-9.609, -1.959, 10.567], [-8.179, 5.117, 10.552], [-11.122, -3.178, 11.59], [-3.888, -3.192, 11.557], [-4.003, 2.659, 12.56], [-5.364, -4.413, 12.539], [-2.036, 0.356, 12.525], [-9.215, 0.353, 12.548], [-5.86, 5.022, 12.56], [-7.243, -2.078, 12.524], [-6.1, 2.854, 12.546], [-7.479, -4.193, 12.629], [-4.145, 0.559, 12.539], [-11.359, 0.569, 12.647], [-11.613, -1.506, 12.86], [-4.287, -1.535, 12.862], [-9.585, -4.001, 12.831], [-8.144, 3.068, 12.833], [-6.232, 0.721, 12.858], [-13.481, 0.784, 12.76], [-7.791, -0.543, 13.725], [-0.478, -0.342, 13.718], [-5.063, 1.642, 15.044], [-3.118, 0.084, 14.952], [-6.935, 5.552, 14.987], [-4.803, 4.087, 14.868], [-7.338, 0.691, 15.104], [-5.307, -0.883, 15.044], [-3.23, -2.478, 14.92], [-7.044, 3.136, 15.078], [-9.387, -0.67, 14.954], [-7.386, -2.004, 15.073], [-5.378, -3.337, 14.802], [-9.339, 2.121, 14.845], [-11.389, -1.848, 15.16], [-9.456, -3.167, 15.065], [-7.436, -4.531, 14.789], [-11.359, 0.806, 14.712], [-2.849, 2.661, 14.809], [-9.538, -5.84, 14.819], [-13.354, -0.506, 14.944], [-5.564, 2.968, 16.986], [-3.57, 1.453, 16.94], [-1.606, -0.024, 16.933], [-5.42, 5.504, 16.968], [-7.738, 1.918, 17.013], [-5.746, 0.402, 17.012], [-3.759, -1.125, 16.962], [-7.577, 4.467, 16.997], [-9.827, 0.737, 16.899], [-7.861, -0.733, 17.03], [-5.889, -2.251, 16.98], [-9.708, 3.363, 16.938], [-11.948, -0.368, 16.935], [-9.962, -1.864, 17.039], [-7.978, -3.399, 16.958], [-5.992, -4.855, 16.81], [-12.063, -3.104, 16.978], [-10.072, -4.555, 16.932], [-8.1, -5.991, 16.878], [-6.1, 4.297, 18.929], [-4.12, 2.808, 18.929], [-2.141, 1.319, 18.929], [-0.162, -0.171, 18.929], [-8.224, 3.18, 18.929], [-6.244, 1.691, 18.929], [-4.265, 0.202, 18.929], [-2.286, -1.288, 18.929], [-10.348, 2.063, 18.929], [-8.368, 0.574, 18.929], [-6.39, -0.916, 18.929], [-4.41, -2.405, 18.929], [-12.472, 0.946, 18.929], [-10.493, -0.543, 18.929], [-8.514, -2.033, 18.929], [-6.534, -3.522, 18.929], [-12.617, -1.66, 18.929], [-10.638, -3.15, 18.929], [-8.658, -4.639, 18.929], [-4.877, 1.567, 20.93], [-2.898, 0.078, 20.93], [-6.711, 5.663, 20.93], [-4.732, 4.173, 20.93], [-7.001, 0.45, 20.93], [-5.022, -1.04, 20.93], [-3.043, -2.529, 20.93], [-6.856, 3.056, 20.93], [-9.125, -0.667, 20.93], [-7.146, -2.157, 20.93], [-5.167, -3.646, 20.93], [-8.98, 1.939, 20.93], [-11.249, -1.784, 20.93], [-9.27, -3.274, 20.93], [-7.291, -4.763, 20.93], [-11.104, 0.822, 20.93], [-2.753, 2.684, 20.93], [-9.415, -5.88, 20.93], [-13.228, -0.295, 20.93]]}, "notes_on_the_results": {"warnings": ["By PET-MAD's energies of known phases, these two would react, by 0.21 eV an atom. This is their contact before any new phase has grown."]}, "run_times": ["search of a film's placings with PET-MAD (148 atoms): 119 s on 16 vCPUs (AMD EPYC).", "r²SCAN+rVV10 relaxation of a slab (148 atoms): 606 s on 60 vCPUs (AMD EPYC).", "r²SCAN+rVV10 relaxation of a slab, 4 runs (72 to 76 atoms): 105 to 850 s each on 16 vCPUs (AMD EPYC, Intel Xeon)."]}